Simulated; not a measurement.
{"formula": "Mn2TeS6", "space_group": "C2/m", "property": "lattice thermal conductivity", "of": {"temperature_K": 300}, "method": {"name": "the phonons' Boltzmann equation with three-phonon, four-phonon and isotope scattering but none by spins, and wave-like tunnelling between branches, on forces from r²SCAN+rVV10", "program": "The DFT code, phono3py 4.13 and FourPhonon 1.3, with our own scripts for the force constants", "known_error": "In our test of r²SCAN+rVV10 near 300 K on 14 crystals of layers or chains, and none of molecules, it was typically a factor of 1.4 from the measured value, and mostly too high. None of those was a metal or a magnet, or held hydrogen."}, "notes": ["The crystal is taken as perfectly ordered, and any mixing of its elements on one kind of site, as in a solid solution, would usually lower the conductivity, and greatly if their masses differ widely.", "The conductivity is a mean over directions, for the perfect lattice as it is at 0 K, whether or not that survives to this temperature.", "The force constants were fitted to the forces in 78 randomly displaced supercells, without the long-range forces of Born charges, for which the crystal's gap in r²SCAN+rVV10 is too narrow.", "Across weak bonds the value is the least sure: in three layered crystals, other random supercells moved it by 11 to 24%, and the ratio of the best direction to the worst by up to 37%.", "The forces are those of the antiferromagnetic state that was calculated, at 0 K. Heat that the spins carry is left out, and so is their scattering of phonons. That scattering would lower the lattice's part, above all where the spins are disordered. In our test at 300 K, MnF₂, MnO and MnTe, and NiO and Fe₂O₃ with a U, came out at 0.7 to 1.4 times their measured conductivities, but Cr₂O₃ at 3.4 times.", "The strongest bonds set the cubic forces' share, which says little of a loosely held atom.", "The carriers' medians are weighted by the heat that each mode carries, and that of the free path needn't be the product of the other two. These medians follow whichever modes still carry the heat, so more scattering can raise them.", "The carriers' speed along a direction is only its part that way, and the figures that name no direction are of the mean.", "Branches are counted from the lowest at each wavevector.", "The phonons' mesh has 918 wavevectors, and a listed mode's share of the heat is that of all its equivalent wavevectors together. The modes nearest Γ also stand for the longer waves that the mesh misses, so their shares, and those of the lowest frequencies, depend on the mesh.", "Tunnelling between branches is in the conductivity, and is left out of the shares of the heat and of the medians.", "The grains' walls are taken to scatter every phonon. The values by axis within one grain include tunnelling.", "An element's sites are numbered in the order in which the structure lists them.", "The heat capacity and the diffusivity too are the vibrations' alone.", "Wavevectors q are in the reciprocal axes of the conventional cell.", "The values leave out spin–orbit coupling.", "The remaining notes are on the crystal's structure and ground state.", "r²SCAN+rVV10 can choose the wrong magnetic order, or give one to a crystal that really has none."], "caution": "The crystal's structure or ground state is in some doubt; see the notes after the results.", "values": {"conductivity_W_per_m_K": 9.8, "conductivity_by_axis_W_per_m_K": {"a": 5.4, "b": 16, "c": 5.2}, "principal_conductivities_W_per_m_K": [1.6, 11, 16], "isotopically_pure_conductivity_W_per_m_K": 9.9, "conductivity_in_100_nm_grains_W_per_m_K": 5.8, "conductivity_by_axis_within_one_100_nm_grain_W_per_m_K": {"a": 2.7, "b": 11, "c": 2.7}, "frequency_below_which_heat_is_carried_in_100_nm_grains_cm-1": {"50%": 77, "90%": 164}, "percent_of_heat_by_the_lowest_three_branches_in_100_nm_grains": 50, "lattice_thermal_diffusivity_mm2_per_s": 5.4, "isochoric_heat_capacity_MJ_per_m3_K": 1.81, "heat_carriers": {"median_free_path_nm": 55, "median_speed_km_per_s": 3.2, "median_lifetime_ps": 16, "percent_of_heat_capacity_that_carries_half_the_heat": 1.5}, "heat_carriers_along_the_best_direction": {"median_speed_km_per_s": 2.6, "median_lifetime_ps": 11, "percent_of_heat_capacity_that_carries_half_the_heat": 2.0}, "heat_carriers_along_the_worst_direction": {"median_speed_km_per_s": 1.7, "median_lifetime_ps": 43, "percent_of_heat_capacity_that_carries_half_the_heat": 0.13}, "frequency_below_which_heat_is_carried_cm-1": {"50%": 58, "90%": 139}, "percent_of_heat_by_frequency_cm-1": {"0 to 20": 11, "20 to 40": 25, "40 to 60": 16, "60 to 80": 16, "80 to 100": 10, "100 to 120": 6, "120 to 140": 6, "140 to 160": 3, "160 to 180": 2, "over 180": 5}, "percent_of_heat_by_branch": {"1": 18, "2": 23, "3": 22, "4": 16, "5": 6, "6": 3, "7 to 27": 12}, "modes_that_carry_the_most_heat": [{"branch": 1, "at": "q = (1/3, 0, −1/9)", "equivalent_wavevectors": 2, "frequency_cm-1": 13, "speed_km_per_s": 4.2, "lifetime_ps": 220, "percent_of_heat": 4.2}, {"branch": 3, "at": "q = (0, 0, 1/9)", "equivalent_wavevectors": 2, "frequency_cm-1": 24, "speed_km_per_s": 5.5, "lifetime_ps": 100, "percent_of_heat": 2.3}, {"branch": 3, "at": "q = (0, 1/17, 1/9)", "equivalent_wavevectors": 4, "frequency_cm-1": 39, "speed_km_per_s": 5.5, "lifetime_ps": 42, "percent_of_heat": 1.9}, {"branch": 3, "at": "q = (0, 1/17, 0)", "equivalent_wavevectors": 2, "frequency_cm-1": 32, "speed_km_per_s": 5.6, "lifetime_ps": 57, "percent_of_heat": 1.6}, {"branch": 3, "at": "q = (1/3, 1/17, −1/9)", "equivalent_wavevectors": 4, "frequency_cm-1": 36, "speed_km_per_s": 5.0, "lifetime_ps": 37, "percent_of_heat": 1.6}, {"branch": 2, "at": "q = (1/3, 0, 0)", "equivalent_wavevectors": 2, "frequency_cm-1": 22, "speed_km_per_s": 3.2, "lifetime_ps": 110, "percent_of_heat": 1.3}, {"branch": 2, "at": "q = (0, 1/17, 0)", "equivalent_wavevectors": 2, "frequency_cm-1": 19, "speed_km_per_s": 3.4, "lifetime_ps": 130, "percent_of_heat": 1.3}, {"branch": 3, "at": "q = (1/3, 1/17, 0)", "equivalent_wavevectors": 4, "frequency_cm-1": 46, "speed_km_per_s": 5.2, "lifetime_ps": 26, "percent_of_heat": 1.2}], "heat_capacity_weighted_anharmonic_linewidth_percent_of_frequency": 1.1, "cubic_forces_at_classical_thermal_displacements_percent_of_harmonic": 16, "four_phonon_percent_of_heat_carrying_phonons_scattering": 7, "tunnelling_percent_of_conductivity": 2}, "structure": {"cell": {"a": 15.129, "b": 3.488, "c": 7.239, "beta": 103.17}, "sites": [["Mn", "4i", 0.3295, 0, 0.6572], ["Te", "2a", 0, 0, 0], ["S", "4i", 0.1771, 0, 0.1234], ["S", "4i", 0.1724, 0, 0.5632], ["S", "4i", 0.4899, 0, 0.727]], "relaxed_in": "r²SCAN+rVV10", "starting_structure": "a calculated one from the Alexandria database"}, "ground_state": {"method": "r²SCAN+rVV10", "program": "dft", "energy_above_hull_meV_per_atom": 64, "magnetic_order": "antiferromagnetic"}, "notes_on_the_results": {"notes": ["The direction of the lowest principal value lies 38° from c.", "The conductivity would be 8% higher without four-phonon scattering, and 4% lower in the relaxation-time approximation.", "Our own correction for the longest sound waves, which phono3py's mesh samples poorly, gives 10% of the conductivity.", "By the fitted force constants, the lowest optical mode at Γ is 55 cm⁻¹, with 53% of its kinetic energy on S (20% on S3 and 19% on S1), 33% on Te and 14% on Mn; and the lowest mode of the waves that double the cell, at q = (1, 0, 1/2), is 15 cm⁻¹, with 46% of its kinetic energy on S (22% on S1 and 15% on S2), 28% on Te and 26% on Mn. Under 40 cm⁻¹ the fit can be off by tens of cm⁻¹, and can hide a weak instability. A mode can be low because its atoms are heavy, so these shares needn't show which atom is held most loosely.", "A separate calculation of its harmonic spectrum, by frozen waves, found no imaginary mode at its own wavevectors.", "The remaining notes are on the crystal's structure and ground state.", "Calculated moments can open a gap as narrow as this crystal's in one that is really a metal, as r²SCAN's do in TaSe₂, though a real gap may also be wider."]}, "run_times": {"this_property": ["Drawing of randomly displaced supercells: 2 s on 4 vCPUs (AMD EPYC).", "r²SCAN+rVV10 single point, 82 runs (spin-polarised): from 33 s (54 atoms, 18 k-points) to 5.5 min (90 atoms, 30 k-points) on 16 vCPUs, summing to 2.1 h.", "phono3py and FourPhonon, phonon Boltzmann transport with three-phonon scattering and randomly sampled four-phonon processes, after a fit of force constants to given forces (9 atoms, 918 three-phonon q-points): 4.5 min on 16 vCPUs (AMD EPYC).", "Together these used 34 vCPU-hours."]}}